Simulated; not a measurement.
{"property": "capture of carriers at a defect's level", "host": "β-Ga₂O₃", "formula": "Ga2O3", "space_group": "C2/m", "defect": "Fe on a site of Ga", "symbol": "Fe_Ga", "level": "(0/-1)", "lies_on": "site 2 of Ga's 2 kinds (6 O at a mean 2.00 Å in the crystal)", "series": ["Capture at the levels of Fe_Ga in β-Ga₂O₃", "Capture at the (0/-1) level of Fe_Ga in β-Ga₂O₃, alone and with a neighbouring defect", "Capture at the (0/-1) level of defects on a site of Ga in β-Ga₂O₃", "Capture at the (0/-1) level of Fe on a cation's site, in several hosts"], "method": "Every value is calculated by DFT, and not measured, in our plane-wave PAW DFT code. Each is under its method's name: the screened hybrid HSE06; DD-r²SCAN, which is r²SCAN with a share of 1/ε∞ = 0.265 of unscreened exact exchange; the middle-range hybrid HISS; or plain r²SCAN, whose gap is too narrow. The cell has 170 sites, on r²SCAN's lattice, with one mean-value k-point and smooth cutoffs centred on 510 eV (HSE06 and HISS) and 540 eV (DD-r²SCAN and r²SCAN). Each charge's start came from a search of many sites, shapes and spins in r²SCAN and HSE06, on an earlier build. HSE06 relaxed those starts. To find two states that a downhill path joins, one charge's structure is then given the other charge and relaxed. Each method relaxed both states at those spins, and followed each along the line through the minima, with closed shells kept unpolarised. Lower electronic states were searched for at both minima's structures, and not at the other points. The points take a looser SCF tolerance than the default, which moved a test's energy by under 0.2 meV. Where the carrier leaves its orbital on the defect, the difference of the two curves is extended as a straight line. Levels have Kumagai and Oba's correction (Phys. Rev. B 89, 195205), and count from that method's own band edges. The ions beyond the cell are added, as a second vibration that a point charge displaces, to the relaxation energies, Huang–Rhys factors, light, barriers and cross-sections. Cross-sections follow Alkauskas, Yan and Van de Walle (Phys. Rev. B 90, 075202), on each method's anharmonic curves. All take HSE06's electron–phonon coupling with the bands within 26 meV of the edge, uncorrected for the cell's charge, and a point charge's Sommerfeld factor at HSE06's harmonic mean mass. That analysis is by our own code. There is no spin–orbit coupling, dispersion term, vibrational entropy or narrowing of the gap by vibrations.", "lab_check": {"result": "This kind missed most of the marks that were set before it was compared with measurements. Only its levels passed. The figures are HSE06's, mostly for Si, Ge and GaN, and no gate oxide or silicon nitride was checked.", "levels": "Passed in HSE06 and DD-r²SCAN, and missed in the other two. 55 of 57 were found, and missed by 0.13 eV on average (10% of the gap), and by up to 0.67. DD-r²SCAN's missed by 0.13, HISS's by 0.18 and r²SCAN's by 0.28. Differences within a host missed by 0.14 eV, which is 90% of their mean size, though those over 0.2 eV had the right sign in 93% of pairs. The only three in oxides (Ga₂O₃ and ZnO) were all about 0.4 eV too shallow (34 to 71% of their depth). HSE06's gaps of GaN and AlN are 8% too narrow, and the other hybrids' 5 to 16% too wide. Oxides' gaps may be further off.", "relaxation_energies": "Missed. 20 were too large by 0.17 eV on average (53% of the measured mean), as an offset and not a factor, and the other hybrids' were larger still. In GaN about 0.07 eV of that comes from how the measured ones are defined. Changes within a host were good to 28%, and those over 0.1 eV had the right sign in 96% of pairs. Ten phonon energies were 37% too low, largely as they leave out the ions beyond the cell.", "light": "Missed. All 16 energies were too low, by 0.45 eV on average (17%; DD-r²SCAN's missed by 12% and HISS's by 11%) and by up to 1.3 in ZnO, though changes over 0.2 eV within a host all had the right sign. Ten widths in GaN were within 11% on average, but their order was unreliable.", "cross_sections": "Missed badly. 30 of 44 got a value. The 16 that release under three times their relaxation energy were off by a median factor of 10, and by up to 10⁵. The other 14 were off by a median factor of about 6,000, and by up to 10¹⁰ or more, nearly all too low, as were all 7 at attractive centres.", "barriers": "Missed. The cross-sections' own had a value for only 11, which missed by 0.02 eV on average, or as much as their size. Of the 16 classical barriers on the curves, 8 were under 0.1 eV, and the rest were 0.12 to 2.3 eV. So a high barrier or a small cross-section here doesn't show that the real capture is slow."}, "known_error": "A random sample, of 69 levels of 25 defects, was repeated in HSE06 in a cell about twice as large, at one k-point. In gaps over 2 eV the levels moved by 0.3% of the gap on average, the relaxation energies by 1.5% of their mean and the barriers by 5% of theirs. In narrower gaps those were 1.3%, 7% and 27%, the last mostly in a few cases. Cross-sections typically moved under twofold, but at worst by over 10⁵ (in Ge). By the later, fuller set of those repeats, about one in nine distances between the minima, and one in seven Huang–Rhys factors, moved by 10% or more. Searching 26 crossings in all coordinates changed their barriers by about 20% of their mean, and lowered 5 by over 0.1 eV. In a small cell, VASP's HSE06 repeated 172 sums of the two relaxation energies to 0.3% of their mean in the wider gaps, and to 0.5% in the narrower. In one more it ended in another electronic state, and was 55% higher. A barrier that rests on an extended curve is rough. Searching 61 defects again, with three times the random moves, found a lower state at 7 of their 183 stable charges (4%).", "definitions": "Q is the mass-weighted distance along the straight line from the higher charge's minimum (x = 0) to the lower's (x = 1). A charge's relaxation energy is its energy at the other's structure above its own minimum. Its phonon energy is from the cell's curvature along Q about that minimum, and its Huang–Rhys factor counts the phonons in its relaxation. A barrier on the curves is the least classical energy at which the two states meet, with the carrier at its band's edge. Tunnelling or a crossing off the line can make a real activation energy far lower, and a repulsive centre's field adds to it. Marcus's is (released − λ)²/4λ, for the mean relaxation energy λ, where the two are within twofold. A capture is inverted if it releases more than the final charge's relaxation energy. Light's energies are vertical ones, between the level and that band's edge. They're given where they lie in the gap and both charges keep the carrier on the defect, and don't show that it glows. A width is at half height, for a Gaussian. It takes one vibration along the line for all those in the cell, and so is narrower than they would give wherever soft and stiff ones both take part. A cross-section is for direct capture by many phonons alone, into one final structure, and is the coefficient over √(3kT/m), with the density-of-states mass. It leaves out capture through excited or hydrogen-like states, other vibrations, Auger capture and light, so a real one can be far larger. The carrier is taken to be in its band, though many oxides trap holes by themselves. A host's atom between the sites, with an empty site beside it, has sometimes just swung aside by about 1 Å, with its bonds whole. A small v is a vacancy.", "notes_with_values_in_HSE06_unless_they_name_another_method": ["In this host HSE06 traps a hole with no defect, about 0.24 eV from its band's edge. So a defect binds one only by as much as its level is deeper than that.", "Some of these results are doubtful; see the notes after them."], "band_gap_eV": {"HSE06": 4.21, "DD-r²SCAN": 5.54, "HISS": 5.39, "r²SCAN": 3.02}, "level_above_valence_band_eV": {"HSE06": 3.76, "DD-r²SCAN": 4.56, "HISS": 4.07, "r²SCAN": 3.16}, "distance_between_the_minima_u½Å": {"HSE06": 1.42, "DD-r²SCAN": 1.45, "HISS": 1.45, "r²SCAN": 1.27}, "longest_move_of_an_atom_Å": {"HSE06": 0.14, "DD-r²SCAN": 0.14, "HISS": 0.14, "r²SCAN": 0.11}, "part_of_each_relaxation_energy_from_ions_beyond_the_cell_eV": 0.3, "states": [{"charge": 0, "net_spin_μB": 5, "structure_in_HSE06": "One Fe lies on a 6-fold site of Ga, with 6 O at 1.95 to 2.12 Å.", "relaxation_energy_eV": {"HSE06": 0.97, "DD-r²SCAN": 1.04, "HISS": 1.07, "r²SCAN": 0.76}, "phonon_energy_meV": {"HSE06": 55, "DD-r²SCAN": 57, "HISS": 57, "r²SCAN": 50}, "Huang_Rhys_factor": {"HSE06": 16.0, "DD-r²SCAN": 17.0, "HISS": 17.0, "r²SCAN": 13.0}}, {"charge": -1, "net_spin_μB": 4, "structure_in_HSE06": "One Fe lies on a 6-fold site of Ga, with 6 O at 2.00 to 2.22 Å.", "relaxation_is_a_rough_one_from_an_extended_curve_in": "r²SCAN", "relaxation_energy_eV": {"HSE06": 0.93, "DD-r²SCAN": 1.0, "HISS": 1.03, "r²SCAN": 0.62}, "phonon_energy_meV": {"HSE06": 50, "DD-r²SCAN": 52, "HISS": 52, "r²SCAN": 39}, "Huang_Rhys_factor": {"HSE06": 16.0, "DD-r²SCAN": 17.0, "HISS": 18.0, "r²SCAN": 12.0}}], "electron_capture": {"reaction": "Fe_Ga(0) + e⁻ → Fe_Ga(-1)", "centre": "neutral", "energy_released_eV": {"HSE06": 0.45, "DD-r²SCAN": 0.98, "HISS": 1.32, "r²SCAN": -0.14}, "barrier_on_the_curves_eV": {"HSE06": 0.06, "DD-r²SCAN": 0.0, "HISS": 0.02}, "Marcus's_barrier_eV": {"HSE06": 0.06, "DD-r²SCAN": 0.0, "HISS": 0.02, "r²SCAN": 0.25}, "emitted_light_eV": {"HISS": 0.28}, "absorbed_light_that_frees_the_carrier_eV": {"HSE06": 1.42, "DD-r²SCAN": 2.02, "HISS": 2.38, "r²SCAN": 0.62}, "direct_multiphonon_cross_section_at_300_K_cm²": {"HSE06": 6.7e-17, "DD-r²SCAN": 6.3e-16, "HISS": 4.4e-16, "r²SCAN": 2.8e-20}, "its_range_among_the_hybrids_in_decades": 1.0, "in_HSE06": {"coupling_eV_per_u½Å": 0.016, "coupling_taken_at": "Fe_Ga(-1)", "Sommerfeld_factor_at_300_K": 1.0, "coefficient_at_300_K_cm³_per_s": 1.5e-09, "cross_section_cm²": {"150 K": 7.2e-17, "450 K": 7.1e-17}, "its_activation_energy_near_300_K_eV": 0.0}}, "hole_capture": {"reaction": "Fe_Ga(-1) + h⁺ → Fe_Ga(0)", "centre": "attractive", "energy_released_eV": {"HSE06": 3.76, "DD-r²SCAN": 4.56, "HISS": 4.07, "r²SCAN": 3.16}, "barrier_on_the_curves_eV": {"DD-r²SCAN": "over 2.5"}, "Marcus's_barrier_eV": {"HSE06": 2.07, "DD-r²SCAN": "over 2.5", "HISS": 2.17, "r²SCAN": 2.21}, "emitted_light_eV": {"HSE06": 2.79, "DD-r²SCAN": 3.52, "HISS": 3.01, "r²SCAN": 2.4}, "its_width_at_0_K_eV": {"HSE06": 0.57, "DD-r²SCAN": 0.59, "HISS": 0.6, "r²SCAN": 0.53}, "absorbed_light_that_frees_the_carrier_eV": {"HISS": 5.11}, "doubts_on_the_cross_section": "In HSE06 the capture releases over three times its relaxation energy, where one vibration gives far too little, and other routes usually take over. An attractive centre often captures much faster through its hydrogen-like states.", "direct_multiphonon_cross_section_at_300_K_cm²": {"HSE06": "under 1e-24", "DD-r²SCAN": "under 1e-24", "HISS": "under 1e-24", "r²SCAN": "under 1e-24"}, "in_HSE06": {"coupling_eV_per_u½Å": 0.004, "coupling_taken_at": "Fe_Ga(0)", "Sommerfeld_factor_at_300_K": 28.0}}, "agreement_between_methods": {"the_level_lies": {"in the gap's upper half": "HSE06, DD-r²SCAN and HISS", "outside the gap": "r²SCAN"}, "the_lower_barrier_on_the_curves_is": {"the electron's": "HSE06, DD-r²SCAN, HISS and r²SCAN"}, "the_electron's_capture_is": {"not inverted": "HSE06, DD-r²SCAN and r²SCAN", "inverted": "HISS"}, "the_hole's_capture_is": {"inverted": "HSE06, DD-r²SCAN, HISS and r²SCAN"}, "range_of_λ_among_the_hybrids_as_percent_of_its_mean": 10}, "atoms_in_HSE06": {"orbital_that_takes_the_carrier": "By Löwdin's projections at x = 0.5 and one k-point, which can make like atoms differ, it has 94% on Fe1 (mostly d), and 0% on the half of the atoms that is furthest from the defect.", "bonds_and_near_distances_that_change_most_Å_from_0_to_-1": ["O2–Fe1 1.955 → 2.077", "O1–Fe1 1.955 → 2.076", "O6–Fe1 2.123 → 2.220", "O5–Fe1 2.123 → 2.217", "Ga2–O2 1.946 → 1.889", "O1–Ga1 1.946 → 1.889"], "columns": "atom | place at x = 0, in Å from the defect's middle | move to x = 1, in Å | moments at x = 0 and 1, in μB | Bader charges likewise", "nearest_atoms": ["Fe1 | 0.00 0.00 0.00 | 0.00 0.00 0.01 | 4.24 3.63 | 1.98 1.47", "O1 | 0.35 -1.54 -1.15 | 0.08 -0.11 -0.03 | 0.14 0.05 | -1.32 -1.35", "O2 | 0.35 1.54 -1.15 | 0.08 0.10 -0.03 | 0.14 0.05 | -1.32 -1.35", "O3 | -1.93 0.00 -0.31 | -0.04 0.00 -0.02 | 0.11 0.07 | -1.32 -1.35", "O4 | 1.92 0.00 0.72 | 0.04 0.00 0.05 | 0.09 0.05 | -1.34 -1.36", "O5 | -0.15 1.55 1.45 | 0.01 0.11 0.03 | 0.07 0.04 | -1.34 -1.35", "O6 | -0.15 -1.55 1.45 | 0.01 -0.11 0.03 | 0.07 0.04 | -1.34 -1.35", "Ga1 | 0.00 -3.05 0.03 | 0.00 0.01 -0.01 | 0.01 0.00 | 2.05 2.05", "Ga2 | 0.00 3.05 0.03 | 0.01 -0.01 -0.01 | 0.01 0.00 | 2.05 2.05"]}, "curves_in_HSE06": {"columns": "x | Q in u½Å | the cell's energy in eV above its own minimum, of Fe_Ga(0) | of Fe_Ga(-1). Brackets mark a point that the curve leaves out, as one charge's electrons are changing their state there or before it, and a dash one that wasn't obtained.", "points": ["-1.77 | -2.52 | 2.615 | –", "-1.33 | -1.89 | 1.413 | –", "-0.89 | -1.26 | 0.613 | –", "-0.45 | -0.63 | 0.149 | (1.271)", "0.00 | 0.00 | 0.000 | 0.632", "0.25 | 0.36 | 0.044 | 0.352", "0.50 | 0.71 | 0.174 | 0.155", "0.75 | 1.07 | 0.385 | 0.038", "1.00 | 1.42 | 0.672 | 0.000", "1.48 | 2.10 | 1.414 | 0.134", "2.58 | 3.68 | 3.975 | 1.386", "3.20 | 4.55 | 5.812 | 2.584"]}, "host_crystal": {"primitive_cell_Å": ["0.0000 3.0398 0.0000", "-1.3888 0.0000 5.6410", "6.1283 -1.5199 0.0022"], "supercell_matrix": [[-2, -2, -1], [-4, 1, 0], [1, -1, -2]], "nearest_image_Å": 12.6, "means_over_directions_in_r²SCAN": {"optical_permittivity": 3.78, "static_permittivity": 11.0, "mean_longitudinal_optical_phonon_meV": 80}, "masses_of_one_band_and_valley_in_HSE06": {"electron": {"density_of_states": 0.27, "harmonic_mean": 0.27}, "hole": {"density_of_states": 3.7, "harmonic_mean": 3.6}}}, "notes_on_the_results": {"notes_with_values_in_HSE06_unless_they_name_another_method": ["In r²SCAN the level lies outside the gap, so one of the two charges would give up its carrier to a band."]}, "run_times": ["HSE06 relaxation and search for lower electronic states in our DFT code, 2 runs (170 atoms): 37 to 51 s each on one H200.", "HSE06 relaxation and search for lower electronic states in our DFT code (170 atoms): 32 s on one H100.", "HSE06 in our DFT code: both charges' relaxations, the points of both curves, and the searches for lower electronic states (170 atoms): 278 s on one H200.", "HSE06 relaxation of the perfect supercell, and band edges in the primitive cell, in our DFT code (170 atoms): 19 s on one H200.", "HSE06 electron–phonon couplings with the band edges in our DFT code (170 atoms): 225 s on one H200.", "DD-r²SCAN in our DFT code: both charges' relaxations, the points of both curves, and the searches for lower electronic states (170 atoms): 414 s on one H200.", "DD-r²SCAN relaxation of the perfect supercell, and band edges in the primitive cell, in our DFT code (170 atoms): 17 s on one H200.", "HISS in our DFT code: both charges' relaxations, the points of both curves, and the searches for lower electronic states (170 atoms): 387 s on one H100.", "HISS relaxation of the perfect supercell, and band edges in the primitive cell, in our DFT code (170 atoms): 51 s on one H200.", "r²SCAN in our DFT code: both charges' relaxations, the points of both curves, and the searches for lower electronic states (170 atoms): 887 s on 32 vCPUs (AMD EPYC).", "r²SCAN relaxation of the perfect supercell, and band edges in the primitive cell, in our DFT code (170 atoms): 20 s on 32 vCPUs (AMD EPYC)."]}